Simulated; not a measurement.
{"material": "amorphous Sn₅₀Si₃₀Ge₂₀ oxide", "nominal_atomic_percent": {"Ge": 6.67, "O": 66.67, "Si": 10.0, "Sn": 16.67}, "how_its_cells_were_made": "The learned potential PET-MAD-S 1.6 cooled 6 melts of about 100 atoms (starting temperature 3600 to 4100 K) at 80 to 90 K/ps, with its pressure corrected to DFT's, to 45% of their starting temperature, and then to 300 K in a few ps. VASP, in r²SCAN+rVV10 without spin, then relaxed each glass's atoms and volume at 0 K. Springs kept the hot anions from pairing. So fast a quench leaves more disorder than a real glass has, and the composition may really crystallise or unmix.", "cells": 6, "density": {"method": "The volume that VASP's r²SCAN+rVV10 gave after the learned potential's quench.", "known_error": "It was 4% from the measured density (root mean square) in 45 oxide glasses and dense films.", "g_per_cm3": 4.74}, "thermal_conductivity": {"method": "Calculated by the harmonic theory of Allen and Feldman, in r²SCAN+rVV10 without spin, by our plane-wave PAW DFT code. That relaxed each cell's atoms again at its volume, to 0.003 eV/Å, and found its force constants by perturbation theory, at 500 eV and Γ. They were interpolated to 4×4×4 wavevectors, with the long-ranged forces of the Born charges. A mode's diffusivity sums its couplings to the others by the heat flux, and we gave that sum's delta function a Gaussian's standard deviation of 1.2 to 1.3 meV, which is four spacings of the lower half of the modes. The modes have Bose–Einstein statistics, and the structure is frozen at every temperature. Anharmonicity, the long free paths of sound waves, any electrons' heat and a film's interfaces are left out.", "known_error": "It usually reads low, and it failed its check on films. For about 55 bulk oxide glasses at room temperature, it gave a median 0.8 of the measured value, and 0.65 to 1.1 for eight in ten. About a quarter of those were measured as diffusivities, which we multiplied by our own heat capacities. For 19 oxide and nitride films the median was 0.8 too, but that range was 0.5 to 1.6, and it predicted the changes between one laboratory's films no better than assuming none. In–Zn and In–Ga–Zn oxides read 0.45 to 0.75, and no oxide of Hf or Zr could be checked. Other temperatures are nearly unchecked, and the cold values can be much lower still, as Si₃N₄'s was at 100 K.", "numerical_tests": "In tests on three to fourteen oxide cells each, other k-points, a higher cutoff or HSE06 moved the value at 300 K by under 2%. Twice the atoms moved Al₂O₃'s by 2%, and SiO₂'s by −1 ± 8%. VASP's force constants, with our own sum, agreed within 3% in two cells.", "at_300_k_w_per_m_k": 0.612, "its_standard_error_over_the_cells": 0.01, "by_cell_at_300_k_w_per_m_k": {"1": 0.61, "2": 0.569, "3": 0.589, "4": 0.594, "5": 0.642, "6": 0.668}, "thermal_diffusivity_at_300_k_mm2_per_s": 0.285, "by_temperature_w_per_m_k": {"100 K": 0.357, "150 K": 0.463, "200 K": 0.531, "250 K": 0.578, "300 K": 0.612, "400 K": 0.655, "500 K": 0.681, "600 K": 0.697}}, "minimum_thermal_conductivity": {"method": "Cahill and Pohl's formula, for comparison, with the speeds of sound from Voigt's averages of VASP's r²SCAN+rVV10 elastic constants. For those a learned potential proposed how the ions follow a strain.", "known_error": "For about 75 oxides and nitrides, the value at 300 K was a median 1.0 times the measured one, and 0.7 to 1.6 for eight in ten. Such cells' Young's moduli average about a fifth under the measured ones, so the speeds are probably a tenth low.", "longitudinal_and_transverse_speeds_km_per_s": [4.77, 2.62], "at_300_k_w_per_m_k": 0.89, "at_high_temperature_w_per_m_k": 0.99}, "thermodynamics": {"method": "Our harmonic sums over the same r²SCAN+rVV10 modes of our DFT code, at constant volume.", "known_error": "They weren't checked against measurements. They leave out anharmonicity, expansion, the glass transition and the configurational entropy.", "heat_capacity_j_per_g_k": {"100 K": 0.185, "150 K": 0.276, "200 K": 0.35, "250 K": 0.408, "300 K": 0.453, "400 K": 0.517, "500 K": 0.556, "600 K": 0.581}, "vibrational_entropy_at_300_k_j_per_k_and_mole_of_atoms": 18.0, "zero_point_energy_mev_per_atom": 81.2}, "vibrations": {"method": "Our sums over the same harmonic r²SCAN+rVV10 modes and Allen–Feldman diffusivities of our DFT code, with the cells pooled. A participation ratio is 1 where all atoms share a mode's energy equally.", "known_error": "They weren't checked against measurements. In four cells of various glasses, VASP's wavenumbers agreed within about 5 cm⁻¹ (root mean square). So small a cell describes the lowest band poorly, and overstates a localised mode's participation ratio.", "columns": ["per cent of the modes", "their mean diffusivity in mm²/s", "per cent of the conductivity at 300 K", "their mean participation ratio at Γ", "per cent of the infrared intensity at Γ, by the Born charges of every cell"], "by_wavenumber_per_cm": {"0 to 100": [8.3, 0.598, 24.9, 0.27, 0.8], "100 to 200": [17.1, 0.398, 33.1, 0.36, 4.0], "200 to 300": [15.2, 0.278, 19.1, 0.37, 7.9], "300 to 400": [11.6, 0.178, 8.4, 0.3, 7.8], "400 to 500": [11.0, 0.156, 5.9, 0.25, 10.8], "500 to 600": [10.1, 0.148, 4.4, 0.21, 12.9], "600 to 700": [6.6, 0.1, 1.6, 0.12, 8.9], "700 to 800": [6.1, 0.085, 1.0, 0.09, 9.4], "800 to 900": [5.1, 0.097, 0.7, 0.08, 11.0], "900 to 1000": [4.0, 0.095, 0.4, 0.08, 11.4], "1000 to 1100": [3.7, 0.126, 0.4, 0.07, 10.7], "1100 to 1200": [1.1, 0.1, 0.1, 0.04, 4.2], "1200 to 1300": [0.1, 0.054, 0.0, 0.02, 0.3]}}, "dielectric_response": {"method": "Perturbation theory in r²SCAN+rVV10 by our DFT code, on a shifted 2×2×2 mesh, with the ions' part from the harmonic modes at Γ. One soft mode can dominate that part in a cell, so these are medians over every cell.", "known_error": "These weren't themselves checked against measurements. In 356 oxide cells both constants were a median 2% above those of a method in VASP, whose static constant erred by about 25% against measured oxides. That one was 1.6 to 1.8 times too high for five of nine films with much La or Zr, and only 0.4 to 0.6 of the four highest measured constants, those of Nb₂O₅, SrTa₂O₆, LaLuO₃ and a bismuth borate.", "electronic_dielectric_constant": 3.29, "static_dielectric_constant": 9.82, "mean_born_charges_e": {"Ge": 3.51, "O": -1.84, "Si": 3.41, "Sn": 3.89}}, "run_times": ["r²SCAN+rVV10 relaxation, perturbation theory with a field and Allen–Feldman sums in our DFT code, 6 runs (99 to 102 atoms): 406 to 620 s each on 16 vCPUs (AMD EPYC)."]}